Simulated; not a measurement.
{"formula": "MgV4O8F4", "space_group": "P1", "property": "Bader charges", "method": {"name": "r²SCAN+U (U = 1 eV on V), with Bader's analysis of the density", "program": "our DFT code", "known_error": "In our tests on over 100 crystals, our DFT code's and VASP's mean charges of an element differed by 0.01 e in the median, and by about 0.3 e at most, in perchlorates, where our DFT code's match a calculation with all the electrons."}, "notes": ["Sites are numbered by element in the order of the structure's list, and are given only where an element's atoms differ by 0.05 e or more.", "A Bader charge is not an oxidation state: in a salt it's usually smaller, and in an alloy it also counts how the atoms share the space.", "Our own script averages the atoms' charges, and gives any maximum of the density on a bond between two like atoms of a non-metal or metalloid to those atoms.", "The remaining notes are on the crystal's structure and ground state.", "r²SCAN+U can choose the wrong magnetic order, or give one to a crystal that really has none.", "A U can give moments to a compound with one d electron that really has none, as it does the metal SrVO₃, and VO₂, whose ions really pair."], "caution": "The crystal's structure or ground state is in some doubt; see the notes after the results.", "structure": {"cell": {"a": 4.975, "b": 5.333, "c": 8.836, "alpha": 82.46, "beta": 77.57, "gamma": 67.19}, "sites": [["Mg", "1a", -0.0055, 0.0106, -0.0027], ["V", "1a", 0.0092, 0.6421, 0.4356], ["V", "1a", 0.2353, -0.0031, 0.6423], ["V", "1a", 0.3281, 0.434, 0.8979], ["V", "1a", 0.6595, 0.5443, 0.1654], ["O", "1a", -0.001, 0.6172, 0.0164], ["O", "1a", 0.0371, 0.3919, 0.5686], ["O", "1a", 0.1588, 0.8759, 0.4977], ["O", "1a", 0.267, 0.1811, 0.83], ["O", "1a", 0.3076, 0.5121, 0.3015], ["O", "1a", 0.3982, 0.6571, 0.7568], ["O", "1a", 0.6007, 0.3327, 0.0129], ["O", "1a", 0.7421, 0.6615, 0.3142], ["F", "1a", 0.4042, 0.8418, 0.0665], ["F", "1a", 0.6307, 0.954, 0.5415], ["F", "1a", 0.8825, 0.0284, 0.7837], ["F", "1a", 0.9195, 0.1751, 0.2011]], "relaxed_in": "r²SCAN+U (U = 1 eV on V)", "starting_structure": "a calculated one from the Materials Project"}, "values": {"mean_charges_e": {"Mg": 1.79, "V": 2.32, "O": -1.01, "F": -0.74}, "charges_of_unlike_sites_e": {"V1": 2.35, "V2": 2.3, "V3": 2.33, "V4": 2.3, "O1": -1.16, "O2": -0.9, "O3": -0.92, "O4": -1.11, "O5": -0.9, "O6": -1.0, "O7": -1.15, "O8": -0.96, "F1": -0.75, "F2": -0.71, "F3": -0.75, "F4": -0.76}, "mean_basin_volumes_Å3": {"Mg": 4.8, "V": 7.1, "O": 14.8, "F": 14.2}}, "ground_state": {"method": "r²SCAN+U", "program": "our DFT code", "energy_above_hull_meV_per_atom": 94, "magnetic_order": "antiferromagnetic", "kind_of_order_is_decided_in_this_method": false}, "notes_on_the_results": {"notes": ["The remaining notes are on the crystal's structure and ground state.", "The magnetic order is undecided, since the lowest states are too close to rank with confidence.", "The gap depends on the order: in r²SCAN+U and on the same k-points, another state, with a net moment of 2.0 μB per formula unit, has a gap that is 0.12 eV narrower."]}, "run_times": {"this_property": ["Our DFT code, r²SCAN+U single point with Bader charges (34 atoms, 98 k-points, spin-polarised): 4.9 min on 16 vCPUs (AMD EPYC)."]}}